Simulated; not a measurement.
{"formula": "InSbTe3", "space_group": "P2_1/m", "property": "electric field gradients and quadrupole couplings", "method": {"name": "r²SCAN+rVV10", "program": "dft", "known_error": "In our tests on 74 crystals, 83 quadrupole couplings of various elements lay typically 10% from the measured ones, and within 25% four times in five, though small ones can be far off."}, "notes": ["The gradients are for atoms at rest. Vzz is the tensor's principal value of largest size. A coupling is the size of eQVzz/h, for the isotope's tabulated quadrupole moment Q (Stone, IAEA, INDC(NDS)-0833, 2021). A site's number counts its element's sites in the structure's order.", "Spin–orbit coupling is left out, which can move the gradients at and beside In, Sb and Te. In our tests it moved some heavy elements' by next to nothing, and Bi's in Bi₂Se₃ by over half."], "caution": "Some of these results are doubtful; see the notes after them.", "values": {"sites": {"In": {"Vzz_1e21_V_per_m2": 1.92, "asymmetry": 0.85, "isotope": "115In", "quadrupole_coupling_size_MHz": 35.8, "highest_NQR_line_MHz": 5.59}, "Sb": {"Vzz_1e21_V_per_m2": -2.65, "asymmetry": 0.59, "Vzz_axis": "at 28° to its shortest bond (to Te)", "isotope": "121Sb", "quadrupole_coupling_size_MHz": 34.8, "highest_NQR_line_MHz": 9.87}, "Te1": {"Vzz_1e21_V_per_m2": 18.4, "asymmetry": 0.57}, "Te2": {"Vzz_1e21_V_per_m2": -19.3, "asymmetry": 0.41}, "Te3": {"Vzz_1e21_V_per_m2": -7.94, "asymmetry": 0.43}}}, "structure": {"cell": {"a": 7.307, "b": 4.265, "c": 10.374, "beta": 89.34}, "sites": [["In", "2e", 0.0833, 0.25, 0.1871], ["Sb", "2e", 0.4122, 0.25, 0.8083], ["Te", "2e", 0.0808, 0.25, 0.6554], ["Te", "2e", 0.4186, 0.25, 0.3479], ["Te", "2e", 0.7631, 0.25, -0.0044]], "relaxed_in": "r²SCAN+rVV10", "starting_structure": "a calculated one from the Alexandria database"}, "ground_state": {"method": "r²SCAN+rVV10", "program": "dft", "energy_above_hull_meV_per_atom": 13, "magnetic_order": "none"}, "notes_on_the_results": {"notes": ["By Löwdin's projections, Sb's p orbital along the axis of Vzz holds 0.93 electrons, and the two across it 0.91 each on average. These counts move charge from anions to cations, so they compare only between sites with like neighbours, and to about 0.03 electron. In our tests an imbalance of under 0.2 electron followed the gradient poorly.", "At In, Te1, Te2 and Te3, a coarser mesh of k-points may change the gradient by up to a quarter, or by 0.04 × 10²¹ V/m² where it is small.", "Where the asymmetry is near 1, Vzz's sign and axis say little.", "The remaining notes are on the crystal's structure and ground state.", "The crystal's relaxation moved far from the starting structure.", "The ground state's bands, in r²SCAN+rVV10, touch or overlap only slightly, and that functional can close a real gap."]}, "run_times": {"this_property": ["r²SCAN+rVV10 single point with electric field gradients, 2 runs (10 atoms): 16 s (600 k-points) and 37 s (1,260 k-points) on 16 vCPUs (AMD EPYC).", "r²SCAN+rVV10 single point (10 atoms, 280 k-points): 17 s on 16 vCPUs (AMD EPYC).", "Together these used 19 vCPU-minutes."]}}